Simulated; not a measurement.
{"formula": "Tl2CeNpSe4", "space_group": "P2/m", "property": "magnetic ground state among collinear orders", "method": {"name": "r²SCAN+rVV10", "program": "dft", "known_error": "On compounds of Ce, Yb and the actinides in our tests, it told rightly whether a magnet has a net moment or is an antiferromagnet in 29 of 41, and gave moments to 30 of 43 that have no magnetic order."}, "notes": ["The moments are spins alone, and a site's is that within a sphere whose radius is about 0.4 of its atom's shortest bond.", "A label such as Se1 counts that element's sites, in the structure's order.", "r²SCAN leaves the 4f electron of trivalent Ce at the Fermi level, which can make an insulator a metal. A partly filled 4f shell has several states in r²SCAN, and a calculation can end in one that is up to 0.1 eV per atom above the lowest.", "A partly filled 5f shell has several states in r²SCAN, and a calculation can end in one that is up to 0.1 eV per atom above the lowest, with another gap and another ranking of the magnetic orders.", "The moments on neptunium are the spins alone, without the orbital moment, which opposes the spin and is usually as large or larger. The real moments on neptunium, and their order, may be quite different, or they may vanish.", "r²SCAN puts the filled 5f levels of neptunium too high and the empty ones too low, so the real gap may be much wider than r²SCAN's. The ground state leaves out spin–orbit coupling, which may narrow or close its gap.", "The moment on Ce is the spin alone, without the orbital moment, which opposes the spin and is usually larger."], "caution": "Some of these results are doubtful; see the notes after them.", "values": {"magnetic_order": "ferrimagnetic", "net_moment_μB_per_formula_unit": 1.0, "magnetisation_T": 0.048, "site_moments_μB": {"Ce": 1.01, "Np": [3.7, -3.7], "Se1": [0.0, -0.03], "Se2": [0.03, -0.03]}}, "structure": {"cell": {"a": 7.453, "b": 4.301, "c": 8.015, "beta": 108.03}, "sites": [["Tl", "1a", 0, 0, 0], ["Tl", "1e", 0.5, 0.5, 0], ["Ce", "1f", 0, 0.5, 0.5], ["Np", "1g", 0.5, 0, 0.5], ["Se", "2m", 0.2406, 0, 0.7122], ["Se", "2n", 0.2662, 0.5, 0.2895]], "relaxed_in": "r²SCAN+rVV10", "starting_structure": "a calculated one from the Alexandria database"}, "ground_state": {"method": "r²SCAN+rVV10", "program": "dft", "energy_above_hull_meV_per_atom": 0}, "notes_on_the_results": {"notes": ["By their coarse meshes of k-points, the list's energies can be several meV off.", "Np spins are parallel out to 4.30 Å, and opposed in all of the Np–Np pairs at 7.45 Å and in all at 8.01 Å.", "This is the lowest state found from ten collinear starts. The list's distances and energies, per Ce or Np atom, are from rougher runs with fewer k-points, on the structure relaxed from parallel spins. The order that ends lowest has none of Np–Np at 4.31 Å, all at 7.45 Å, none of Ce–Ce at 7.45 Å, none at 8.01 Å and half of Ce–Np at 4.30 Å opposed. With the two compared states relaxed and with the full k-points, this state lies 136 meV per Ce or Np atom below the state that parallel spins led to. Some spins of a parallel start turned over by themselves, so there is no relaxed parallel state to compare with. One of the rougher runs did end with its spins parallel, at +6.9 on the list's scale. The list leaves out further states, from +2.5 up.", "Its bands and formation energy have no values with spin–orbit coupling, since the further runs for that didn't find the crystal's magnetic state again.", "The sizes of their spin moments in μB with the coupling, and in brackets without it, are: Ce 1.03 (1.00), Np 3.56 (3.72), net 4.87 (0.00) per formula unit."]}}